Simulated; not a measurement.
{"material": "amorphous SiO₂/largely crystalline HfO₂ with an oxide layer of 50% Po and 50% Y, at 3.6×10¹⁴ cations/cm²", "family": "thinner and thicker dipole layers between amorphous silica and largely crystalline hafnia", "design": {"dopant": "Y", "codopant": "Po", "share": 50, "cations": 4}, "added_cations_1e14_per_cm2": {"Po": 1.81, "Y": 1.81}, "method": "Learned potentials made this structure. NEP89 quenched the two films, and PET-MAD relaxed them, and then, with every mass set to 25 u, melted the middle of the stack at 5000 K, held it at 3200 K for 4.5 ps, cooled it to 1400 K in 9 ps and then to 100 K, and relaxed it. r²SCAN at 500 eV (PAW, Γ point, dipole correction) then relaxed it for up to 12 steps, towards 0.12 eV/Å. Atoms tagged 0 stayed where the potentials put them, and those tagged 2 moved as one body. The undoped stacks' and crystalline oxides' values were calculated beforehand in the DFT code, with the same PAW files. A threshold shift is the vacuum step of a blank, which is the same stack with a layer of HfO₂, less this stack's. The blank's layer has as many cations as this one. What HSE06 adds to the blank is taken from a blank with eight. No cell was tested for whether bonds still join the silica to the hafnia.", "check_against_measurements": "At this dose the method failed its check. With La, Al and Y, mean shifts from the blank were 0.165 V off, where predicting no shift gives 0.166, though the three came out in the measured order. From the stack with no layer, which wasn't the check's zero, they were 0.05 V off. The measured values were interpolated or scaled from other doses, and the other elements and quantities are unchecked at this one. No measured shift was compared for Po. Measured with Y alone, in other stacks: −0.14 V for 0.1 nm of its oxide, and −0.22 V for 0.7 nm (Zheng et al., IEEE Transactions on Electron Devices, 2022).", "limits": "There is no silicon channel, gate metal or fixed charge, and the layer was put at the interface by hand. The potentials have no explicit long-range electrostatics. PET-MAD's energies favour large dipoles more than r²SCAN's do, so it probably exaggerates differences between layers. The slab's free faces can set its gap. The melt's height is fixed by an assumed volume for each oxide, which the added thickness mostly repeats.", "note": "This is one small glass. Its step scatters from glass to glass by 0.6 to 1.2 V, depending on the layer, so only the mean of many is a prediction. A state's shares are as the DFT code divides it among the atoms, and another division would give other shares.", "zero_of_the_shifts": "The blank only adds HfO₂ to HfO₂, which should shift nothing, yet its vacuum step lies 0.21 ± 0.05 V from that of the stack with no layer, for an unknown cause. So the zero of these shifts is unsure by about that much, and those from the blank were mostly more negative than the measured ones.", "threshold_shift_of_all_cells_V": {"mean": -0.517, "standard_error": 0.073, "cells": 127, "mean_from_the_stack_with_no_layer": -0.297}, "r2SCAN": {"vacuum_step_hafnia_less_silica_eV": -1.105, "slab_gap_eV": 3.48, "highest_filled_state_shares": {"O": 0.95, "Si": 0.04, "Hf": 0.0, "Po": 0.0, "Y": 0.01}, "lowest_empty_state_shares": {"O": 0.48, "Si": 0.03, "Hf": 0.06, "Po": 0.42, "Y": 0.01}, "threshold_shift_V": -0.223, "largest_force_left_eV_per_angstrom": 0.197, "dopants": {"Po": {"effective_coordination_number": 3.91, "oxygen_bond_angstrom": 2.101, "share_of_its_oxygens_on_Si": 0.44, "share_of_its_oxygens_on_Hf": 0.56}, "Y": {"effective_coordination_number": 5.26, "oxygen_bond_angstrom": 2.246, "share_of_its_oxygens_on_Si": 0.5, "share_of_its_oxygens_on_Hf": 0.7}}, "Si_O_Si_bridges": 41, "oxygens_on_one_Si": 14, "O_O_bonds": 0}, "structure_from_the_learned_potentials": {"cell_angstrom": [10.5, 10.5, 27.0], "elements": "O Si O O Si O O O Si O O O Si Si O O Si O O Si Si Si O O O O O O O Si Si O O Si O Si Si O Si O O O O O O O Si O O Si O Si O Si O Si O O O Si O O O Si O O Si Si O O O O O O Hf O O Hf O Hf O Hf O O Hf O O O O O O Hf O O Hf Hf O O Hf O Hf O O O O O O Hf Hf Hf O Hf O Hf Hf O Hf O O O O Hf O O O Hf Hf O O Hf O O O Hf O O Hf O O O Hf O O O O O O O Po Po Y O Y O O", "tags": "11101001111001111000000001101101110011010000100011111010011010010000101122212222121121212211212111112211211111222112112211221221122212111222122111111111111", "positions_angstrom": [[4.866, 1.037, 11.952], [0.614, 8.816, 10.733], [5.906, 6.071, 9.05], [5.727, 4.44, 7.217], [7.07, 6.839, 13.288], [9.86, 3.636, 5.817], [4.069, 10.345, 7.556], [7.476, 7.718, 10.114], [10.305, 4.953, 11.202], [6.885, 3.824, 9.569], [5.058, 8.34, 15.964], [3.89, 1.062, 5.213], [5.192, 7.603, 6.001], [6.028, 0.826, 10.859], [0.842, 4.883, 9.928], [3.167, 5.908, 9.172], [1.555, 6.158, 9.211], [2.062, 2.992, 5.566], [9.553, 6.292, 5.975], [6.739, 4.906, 8.374], [4.602, 10.347, 6.01], [10.162, 10.208, 6.443], [0.714, 2.523, 7.753], [4.682, 3.587, 5.129], [3.867, 2.398, 7.472], [0.708, 8.948, 12.368], [0.49, 4.488, 12.655], [0.279, 1.008, 5.646], [8.853, 2.187, 8.983], [8.497, 8.612, 9.265], [3.622, 2.554, 5.852], [1.327, 7.464, 10.14], [5.435, 2.821, 13.674], [6.57, 1.46, 17.133], [6.201, 0.14, 6.178], [4.479, 6.776, 8.845], [6.093, 8.181, 10.802], [0.564, 1.65, 10.192], [4.22, 1.172, 8.498], [3.143, 1.369, 9.681], [7.399, 4.626, 5.241], [4.439, 8.884, 5.303], [8.222, 4.952, 7.688], [5.248, 6.187, 5.207], [5.618, 1.131, 9.313], [1.017, 6.368, 7.683], [5.783, 4.693, 5.624], [9.318, 7.638, 8.311], [3.563, 0.914, 14.379], [4.995, 1.294, 13.576], [6.41, 9.758, 11.085], [1.929, 0.859, 10.6], [5.165, 0.78, 16.606], [8.778, 4.847, 6.141], [8.549, 10.03, 15.882], [7.301, 9.563, 6.681], [8.658, 9.953, 5.902], [10.021, 6.474, 11.567], [5.991, 7.269, 12.147], [10.303, 7.266, 7.067], [7.353, 1.766, 11.128], [10.142, 0.188, 7.997], [4.367, 7.405, 7.372], [8.064, 2.915, 10.186], [7.586, 9.566, 8.283], [0.325, 8.695, 6.413], [10.347, 1.604, 8.764], [0.586, 2.57, 6.138], [9.1, 3.853, 11.01], [6.732, 8.081, 6.278], [9.594, 9.235, 10.287], [4.721, 7.993, 9.946], [8.293, 9.475, 19.857], [4.794, 6.752, 20.056], [1.295, 8.227, 21.442], [8.297, 7.464, 16.457], [3.036, 1.831, 21.865], [10.041, 0.39, 20.335], [4.787, 4.223, 19.859], [10.041, 5.639, 20.342], [10.158, 8.046, 18.057], [4.796, 8.226, 21.446], [2.882, 5.313, 18.281], [4.136, 3.25, 15.983], [6.542, 0.388, 20.343], [3.206, 8.185, 17.654], [6.54, 1.828, 21.871], [9.916, 5.285, 18.258], [10.044, 9.522, 21.809], [1.292, 6.752, 20.054], [6.498, 8.227, 18.062], [8.218, 3.847, 17.755], [1.291, 1.503, 20.05], [6.281, 2.867, 17.904], [8.288, 2.975, 21.446], [1.405, 9.137, 17.698], [3.083, 0.141, 18.142], [9.959, 6.308, 14.477], [10.124, 1.201, 16.372], [7.987, 8.128, 13.649], [1.288, 2.974, 21.443], [6.547, 9.522, 21.819], [7.855, 5.446, 12.892], [4.575, 5.774, 16.353], [3.044, 7.082, 21.865], [6.874, 0.225, 18.182], [1.28, 2.391, 16.173], [4.49, 4.227, 17.749], [1.698, 10.363, 13.807], [3.223, 7.371, 15.624], [10.04, 1.828, 21.867], [3.042, 5.639, 20.34], [8.293, 6.753, 20.055], [3.103, 1.53, 16.494], [1.24, 3.895, 17.74], [8.291, 1.505, 20.053], [10.14, 6.486, 16.611], [10.066, 0.064, 18.049], [3.046, 9.525, 21.817], [10.045, 7.08, 21.87], [1.512, 10.422, 16.077], [8.411, 9.055, 17.757], [4.799, 9.473, 19.86], [4.792, 1.501, 20.057], [6.536, 5.386, 18.115], [8.295, 8.226, 21.443], [6.541, 5.638, 20.344], [7.96, 1.969, 16.398], [9.931, 2.773, 17.778], [3.041, 0.389, 20.34], [6.532, 4.271, 21.82], [1.298, 9.474, 19.856], [8.376, 4.888, 16.06], [4.788, 2.976, 21.445], [6.217, 0.287, 14.122], [1.668, 9.853, 10.092], [4.848, 9.422, 17.691], [8.282, 4.225, 19.862], [6.546, 7.078, 21.871], [1.288, 4.223, 19.86], [6.407, 6.788, 16.588], [10.034, 4.27, 21.816], [3.037, 4.274, 21.817], [2.997, 2.78, 18.105], [0.95, 5.014, 16.188], [2.953, 6.001, 14.128], [1.247, 7.683, 16.162], [6.215, 6.3, 14.549], [8.19, 10.166, 13.871], [9.251, 4.482, 14.054], [4.608, 4.63, 14.391], [2.072, 0.927, 12.183], [1.122, 6.845, 13.146], [10.287, 0.678, 14.296], [2.604, 8.617, 14.132]]}, "structure_after_r2SCAN": {"cell_angstrom": [10.5, 10.5, 27.0], "elements": "O Si O O Si O O O Si O O O Si Si O O Si O O Si Si Si O O O O O O O Si Si O O Si O Si Si O Si O O O O O O O Si O O Si O Si O Si O Si O O O Si O O O Si O O Si Si O O O O O O Hf O O Hf O Hf O Hf O O Hf O O O O O O Hf O O Hf Hf O O Hf O Hf O O O O O O Hf Hf Hf O Hf O Hf Hf O Hf O O O O Hf O O O Hf Hf O O Hf O O O Hf O O Hf O O O Hf O O O O O O O Po Po Y O Y O O", "tags": "11101001111001111000000001101101110011010000100011111010011010010000101122212222121121212211212111112211211111222112112211221221122212111222122111111111111", "positions_angstrom": [[4.813, 1.021, 11.953], [0.591, 8.841, 10.707], [5.906, 6.071, 9.046], [5.727, 4.44, 7.217], [7.034, 6.772, 13.306], [9.86, 3.636, 5.817], [4.069, 10.345, 7.556], [7.472, 7.727, 10.106], [10.234, 4.981, 11.215], [6.864, 3.802, 9.553], [4.892, 8.346, 15.956], [3.89, 1.062, 5.213], [5.192, 7.603, 6.001], [6.001, 0.808, 10.883], [0.815, 4.909, 9.961], [3.157, 5.916, 9.176], [1.54, 6.161, 9.222], [2.062, 2.992, 5.566], [9.553, 6.292, 5.975], [6.739, 4.906, 8.374], [4.602, 10.347, 6.01], [10.162, 10.208, 6.443], [0.714, 2.523, 7.753], [4.682, 3.587, 5.129], [3.867, 2.398, 7.472], [0.644, 8.989, 12.339], [0.441, 4.557, 12.671], [0.279, 1.008, 5.646], [8.843, 2.168, 8.99], [8.492, 8.613, 9.257], [3.622, 2.554, 5.852], [1.312, 7.475, 10.151], [5.301, 2.782, 13.722], [6.379, 1.478, 17.113], [6.201, 0.14, 6.178], [4.479, 6.776, 8.845], [6.093, 8.16, 10.817], [0.557, 1.655, 10.192], [4.22, 1.172, 8.498], [3.132, 1.379, 9.673], [7.399, 4.626, 5.241], [4.439, 8.884, 5.303], [8.222, 4.952, 7.688], [5.248, 6.187, 5.207], [5.605, 1.098, 9.33], [1.017, 6.368, 7.683], [5.783, 4.693, 5.624], [9.318, 7.638, 8.311], [3.429, 0.881, 14.379], [4.874, 1.257, 13.589], [6.393, 9.739, 11.146], [1.922, 0.869, 10.595], [4.977, 0.797, 16.598], [8.778, 4.847, 6.141], [8.408, 10.054, 15.866], [7.301, 9.563, 6.681], [8.658, 9.953, 5.902], [9.926, 6.51, 11.52], [5.992, 7.186, 12.112], [10.303, 7.266, 7.067], [7.326, 1.754, 11.144], [10.142, 0.188, 7.997], [4.367, 7.405, 7.372], [8.041, 2.9, 10.189], [7.586, 9.566, 8.283], [0.325, 8.695, 6.413], [10.347, 1.604, 8.764], [0.586, 2.57, 6.138], [9.066, 3.856, 10.997], [6.732, 8.081, 6.278], [9.58, 9.268, 10.263], [4.722, 7.99, 9.949], [8.093, 9.471, 19.838], [4.594, 6.748, 20.037], [1.094, 8.222, 21.423], [8.118, 7.517, 16.432], [2.835, 1.827, 21.847], [9.84, 0.386, 20.317], [4.587, 4.219, 19.84], [9.84, 5.635, 20.324], [9.953, 8.073, 18.064], [4.596, 8.222, 21.427], [2.633, 5.315, 18.192], [3.924, 3.27, 15.968], [6.341, 0.384, 20.324], [3.066, 8.197, 17.674], [6.339, 1.824, 21.852], [9.765, 5.294, 18.237], [9.844, 9.518, 21.79], [1.091, 6.748, 20.035], [6.318, 8.229, 18.055], [8.023, 3.857, 17.737], [1.09, 1.498, 20.031], [6.078, 2.877, 17.886], [8.088, 2.971, 21.428], [1.238, 9.124, 17.708], [2.89, 0.142, 18.129], [9.88, 6.476, 14.473], [9.936, 1.186, 16.358], [7.859, 8.139, 13.656], [1.088, 2.97, 21.424], [6.347, 9.518, 21.8], [7.878, 5.4, 13.031], [4.427, 5.771, 16.34], [2.843, 7.078, 21.847], [6.694, 0.242, 18.157], [1.104, 2.366, 16.172], [4.287, 4.231, 17.728], [1.555, 10.368, 13.797], [3.079, 7.349, 15.66], [9.84, 1.823, 21.848], [2.841, 5.635, 20.322], [8.092, 6.748, 20.036], [2.92, 1.525, 16.491], [1.029, 3.889, 17.691], [8.09, 1.501, 20.034], [9.911, 6.541, 16.619], [9.88, 0.077, 18.045], [2.846, 9.52, 21.798], [9.845, 7.076, 21.851], [1.318, 10.388, 16.072], [8.221, 9.086, 17.752], [4.599, 9.469, 19.842], [4.591, 1.497, 20.038], [6.355, 5.39, 18.11], [8.094, 8.222, 21.424], [6.34, 5.634, 20.325], [7.769, 1.99, 16.384], [9.737, 2.771, 17.76], [2.84, 0.384, 20.321], [6.331, 4.266, 21.801], [1.097, 9.469, 19.837], [8.183, 4.949, 16.077], [4.588, 2.972, 21.426], [6.096, 0.254, 14.134], [1.666, 9.863, 10.081], [4.682, 9.428, 17.68], [8.082, 4.221, 19.843], [6.345, 7.074, 21.852], [1.088, 4.219, 19.841], [6.244, 6.788, 16.579], [9.833, 4.266, 21.797], [2.836, 4.269, 21.798], [2.801, 2.781, 18.091], [0.474, 4.84, 16.011], [2.809, 5.988, 14.157], [1.131, 7.579, 16.288], [6.079, 6.308, 14.534], [8.044, 10.147, 13.858], [9.373, 4.554, 14.215], [4.488, 4.623, 14.359], [2.022, 0.926, 12.181], [1.052, 6.888, 13.104], [10.138, 0.678, 14.267], [2.397, 8.597, 14.189]]}, "run_times": ["melt and quench of 2 cells with the learned potential PET-MAD, 64 runs (155 atoms): 2,011 to 4,575 s each on 4 vCPUs (AMD EPYC, Intel Xeon).", "r²SCAN relaxation, 128 runs (155 atoms): 317 to 1,698 s each on 16 vCPUs (AMD EPYC, Intel Xeon).", "HSE06 single point, 4 runs (155 atoms): 602 to 861 s each on 16 vCPUs (AMD EPYC)."]}